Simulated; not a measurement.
{"material": "amorphous SiO₂/largely crystalline HfO₂ with an oxide layer of Cs", "family": "dipole layers between amorphous silica and largely crystalline hafnia", "design": {"dopant": "Cs", "codopant": null, "share": 50}, "added_cations_1e14_per_cm2": {"Cs": 7.26}, "method": "Learned potentials made this structure. NEP89 quenched the two films, and PET-MAD relaxed them, and then, with every mass set to 25 u, melted the middle of the stack at 5000 K, held it at 3200 K for 4.5 ps, cooled it to 1400 K in 9 ps and then to 100 K, and relaxed it. r²SCAN at 500 eV (PAW, Γ point, dipole correction) then relaxed it for up to 12 steps, towards 0.12 eV/Å. Atoms tagged 0 stayed where the potentials put them, and those tagged 2 moved as one body. The undoped stacks' and crystalline oxides' values were calculated beforehand in the DFT code, with the same PAW files. A threshold shift is the vacuum step of a blank, which is the same stack with a layer of HfO₂, less this stack's.", "check_against_measurements": "This method missed its check: for six elements, differences between mean shifts were 0.32 V off, where 0.25 was allowed and predicting no change gives 0.44. That supports a large change's direction, and not its size. The other quantities are unchecked. No measured shift was compared for Cs.", "limits": "There is no silicon channel, gate metal or fixed charge, and the layer was put at the interface by hand. The potentials have no explicit long-range electrostatics. PET-MAD's energies favour large dipoles more than r²SCAN's do, so it probably exaggerates differences between layers. The slab's free faces can set its gap. The melt's height is fixed by an assumed volume for each oxide, which the added thickness mostly repeats.", "note": "This is one small glass. Its step scatters from glass to glass by 0.6 to 1.2 V, depending on the layer, so only the mean of many is a prediction. A state's shares are as the DFT code divides it among the atoms, and another division would give other shares.", "zero_of_the_shifts": "The blank only adds HfO₂ to HfO₂, which should shift nothing, yet its vacuum step lies 0.26 ± 0.05 V from that of the stack with no layer, for an unknown cause. So the zero of these shifts is unsure by about that much, and those from the blank were mostly more negative than the measured ones.", "threshold_shift_of_all_cells_V": {"mean": -2.41, "standard_error": 0.131, "cells": 118, "mean_from_the_stack_with_no_layer": -2.133}, "r2SCAN": {"vacuum_step_hafnia_less_silica_eV": 1.509, "slab_gap_eV": 2.051, "highest_filled_state_shares": {"Si": 0.0, "O": 0.92, "Hf": 0.05, "Cs": 0.03}, "lowest_empty_state_shares": {"Si": 0.3, "O": 0.69, "Hf": 0.0, "Cs": 0.01}, "threshold_shift_V": -2.913, "largest_force_left_eV_per_angstrom": 0.46, "dopants": {"Cs": {"effective_coordination_number": 4.95, "oxygen_bond_angstrom": 3.055, "share_of_its_oxygens_on_Si": 0.25, "share_of_its_oxygens_on_Hf": 0.75}}, "Si_O_Si_bridges": 46, "oxygens_on_one_Si": 3, "O_O_bonds": 0}, "structure_from_the_learned_potentials": {"cell_angstrom": [10.5, 10.5, 30.0], "elements": "Si O Si O O Si Si O Si O O O O Si O Si O O O O Si O Si O O Si Si Si O O O O Si O O Si O O O Si O O O Si O Si O O O O O O O Si Si O O O O O O O Si Si Si O Si O O Si O O O Hf O O O Hf Hf O Hf O O O O O O O O O O Hf O O O Hf O O O Hf O O O O O Hf O O O Hf O Hf O Hf Hf O Hf O O O O O Hf Hf O Hf Hf O O O Hf O Hf Hf O O Hf O O O Hf O Hf Hf O Cs Cs Cs Cs O O Cs Cs Cs O Cs", "tags": "000011000110111111111010000111101010110101001101010011001110000000001100122111212212122122211111112122112221221221221211122211112212211221222111111111111111", "positions_angstrom": [[4.75, 7.036, 8.396], [2.42, 5.132, 5.65], [0.911, 1.338, 5.915], [9.968, 1.146, 5.146], [8.869, 9.282, 14.078], [7.36, 5.623, 9.093], [4.015, 5.354, 6.028], [6.361, 6.863, 8.606], [9.177, 10.267, 5.579], [10.426, 7.149, 9.671], [5.156, 0.373, 11.525], [8.077, 5.046, 7.749], [2.168, 4.087, 12.586], [3.925, 0.85, 10.59], [7.079, 4.183, 9.926], [10.327, 7.637, 11.209], [2.959, 4.515, 10.029], [9.814, 6.439, 12.188], [4.41, 0.901, 9.048], [1.228, 9.266, 9.316], [2.595, 5.08, 8.614], [4.184, 5.686, 7.637], [1.387, 9.759, 10.882], [8.884, 2.545, 7.861], [4.571, 6.675, 5.24], [6.017, 2.934, 6.003], [1.333, 4.062, 6.244], [6.646, 0.906, 11.262], [1.21, 8.356, 11.733], [7.428, 7.569, 12.597], [2.923, 10.162, 10.964], [9.097, 10.41, 7.219], [2.334, 3.48, 11.168], [2.568, 8.235, 5.259], [0.989, 2.854, 10.436], [8.727, 3.839, 6.888], [9.261, 8.83, 11.327], [6.907, 1.054, 9.645], [7.56, 3.459, 5.798], [8.188, 6.304, 11.917], [10.188, 4.301, 6.25], [9.116, 2.741, 11.379], [1.618, 2.688, 5.409], [0.97, 7.788, 8.612], [1.882, 6.464, 8.386], [8.309, 9.062, 12.658], [4.386, 8.223, 7.336], [0.576, 0.531, 11.586], [6.209, 0.022, 7.255], [9.691, 0.894, 9.655], [0.701, 8.116, 7.077], [10.209, 9.089, 5.059], [7.515, 10.388, 12.104], [10.341, 1.807, 10.815], [6.171, 10.5, 5.625], [0.667, 1.459, 7.515], [8.091, 6.403, 10.306], [6.664, 2.426, 11.876], [4.035, 7.115, 9.77], [5.818, 1.536, 5.164], [7.659, 10.104, 5.049], [1.819, 3.884, 7.765], [4.148, 8.184, 5.713], [5.887, 1.155, 8.364], [1.2, 8.951, 5.773], [4.926, 4.071, 5.61], [9.696, 1.158, 8.105], [5.078, 9.391, 5.124], [7.719, 4.816, 12.383], [7.682, 3.557, 11.323], [1.77, 10.483, 5.785], [5.759, 2.565, 7.574], [6.192, 4.165, 21.244], [4.331, 2.474, 24.527], [0.331, 9.478, 22.938], [1.286, 8.774, 19.07], [9.537, 0.141, 20.161], [5.014, 8.18, 18.102], [6.997, 7.724, 23.424], [6.145, 9.646, 19.123], [4.334, 5.973, 24.526], [3.188, 0.725, 24.948], [1.486, 0.759, 21.274], [5.63, 7.723, 24.896], [0.642, 2.922, 18.826], [0.333, 5.976, 22.938], [5.581, 9.477, 22.94], [6.702, 7.903, 21.243], [0.378, 4.224, 24.893], [8.107, 2.474, 23.135], [8.109, 5.975, 23.133], [4.236, 4.948, 17.767], [6.967, 0.329, 21.261], [8.104, 5.791, 20.015], [5.911, 6.422, 18.503], [2.58, 7.001, 19.801], [9.914, 3.87, 16.368], [0.488, 9.702, 16.338], [8.437, 4.225, 24.946], [9.839, 5.965, 20.893], [5.578, 2.476, 22.94], [3.189, 7.725, 24.948], [5.323, 4.612, 16.288], [1.65, 7.773, 21.41], [0.328, 2.473, 22.936], [9.583, 2.473, 24.523], [3.187, 4.225, 24.951], [0.81, 5.873, 19.529], [5.629, 4.223, 24.896], [9.586, 9.474, 24.527], [0.149, 6.556, 16.953], [9.582, 5.973, 24.523], [0.381, 0.726, 24.895], [6.178, 6.066, 20.515], [1.746, 4.225, 23.422], [2.859, 9.475, 23.136], [5.143, 10.022, 20.894], [5.582, 5.974, 22.939], [3.933, 8.621, 19.922], [4.05, 5.68, 20.289], [2.261, 3.784, 21.219], [8.44, 0.726, 24.951], [4.333, 9.475, 24.525], [6.996, 0.725, 23.425], [2.475, 4.364, 16.959], [0.54, 9.498, 20.816], [0.624, 4.616, 17.603], [8.606, 8.776, 18.235], [2.856, 2.475, 23.138], [2.86, 5.974, 23.136], [4.325, 3.264, 20.907], [5.629, 0.726, 24.898], [1.746, 0.724, 23.421], [10.475, 8.416, 17.583], [3.343, 6.92, 17.898], [8.108, 9.475, 23.142], [1.748, 7.724, 23.422], [4.276, 1.256, 20.725], [8.439, 7.722, 24.95], [0.38, 7.726, 24.894], [6.995, 4.224, 23.422], [4.568, 3.356, 18.984], [8.039, 9.293, 20.098], [0.689, 2.658, 20.741], [9.489, 8.067, 20.905], [4.408, 7.88, 12.399], [0.067, 1.514, 14.784], [2.726, 0.854, 17.869], [4.415, 3.12, 14.205], [5.136, 8.886, 16.381], [3.425, 2.254, 11.142], [7.365, 10.498, 16.193], [1.445, 6.319, 14.451], [7.81, 2.717, 19.155], [9.789, 3.994, 21.127], [7.78, 6.018, 16.026]]}, "structure_after_r2SCAN": {"cell_angstrom": [10.5, 10.5, 30.0], "elements": "Si O Si O O Si Si O Si O O O O Si O Si O O O O Si O Si O O Si Si Si O O O O Si O O Si O O O Si O O O Si O Si O O O O O O O Si Si O O O O O O O Si Si Si O Si O O Si O O O Hf O O O Hf Hf O Hf O O O O O O O O O O Hf O O O Hf O O O Hf O O O O O Hf O O O Hf O Hf O Hf Hf O Hf O O O O O Hf Hf O Hf Hf O O O Hf O Hf Hf O O Hf O O O Hf O Hf Hf O Cs Cs Cs Cs O O Cs Cs Cs O Cs", "tags": "000011000110111111111010000111101010110101001101010011001110000000001100122111212212122122211111112122112221221221221211122211112212211221222111111111111111", "positions_angstrom": [[4.75, 7.036, 8.396], [2.42, 5.132, 5.65], [0.911, 1.338, 5.915], [9.968, 1.146, 5.146], [8.849, 9.239, 14.007], [7.358, 5.612, 9.101], [4.015, 5.354, 6.028], [6.361, 6.863, 8.606], [9.177, 10.267, 5.579], [10.501, 7.102, 9.701], [5.19, 0.341, 11.506], [8.077, 5.046, 7.749], [2.439, 4.15, 12.611], [3.954, 0.8, 10.579], [7.041, 4.187, 9.912], [10.381, 7.598, 11.249], [2.986, 4.513, 10.012], [9.822, 6.41, 12.194], [4.421, 0.853, 9.024], [1.227, 9.262, 9.308], [2.587, 5.087, 8.62], [4.184, 5.686, 7.637], [1.399, 9.746, 10.888], [8.884, 2.545, 7.861], [4.571, 6.675, 5.24], [6.017, 2.934, 6.003], [1.333, 4.062, 6.244], [6.664, 0.912, 11.239], [1.257, 8.338, 11.733], [7.405, 7.587, 12.484], [2.941, 10.126, 10.948], [9.097, 10.41, 7.219], [2.426, 3.487, 11.209], [2.568, 8.235, 5.259], [1.01, 2.902, 10.568], [8.727, 3.839, 6.888], [9.316, 8.798, 11.291], [6.92, 1.072, 9.613], [7.56, 3.459, 5.798], [8.206, 6.303, 11.898], [10.188, 4.301, 6.25], [9.101, 2.76, 11.338], [1.618, 2.688, 5.409], [0.97, 7.788, 8.612], [1.874, 6.456, 8.316], [8.305, 9.053, 12.579], [4.386, 8.223, 7.336], [0.601, 0.517, 11.589], [6.209, 0.022, 7.255], [9.752, 0.934, 9.655], [0.701, 8.116, 7.077], [10.209, 9.089, 5.059], [7.612, 10.409, 11.988], [10.362, 1.824, 10.87], [6.171, 10.5, 5.625], [0.667, 1.459, 7.515], [8.145, 6.374, 10.271], [6.65, 2.425, 11.846], [3.98, 7.106, 9.737], [5.818, 1.536, 5.164], [7.659, 10.104, 5.049], [1.819, 3.884, 7.765], [4.148, 8.184, 5.713], [5.887, 1.155, 8.364], [1.2, 8.951, 5.773], [4.926, 4.071, 5.61], [9.696, 1.158, 8.105], [5.078, 9.391, 5.124], [7.694, 4.83, 12.353], [7.662, 3.561, 11.316], [1.77, 10.483, 5.785], [5.759, 2.565, 7.574], [6.191, 2.281, 21.496], [4.348, 0.593, 24.783], [0.347, 7.597, 23.195], [1.293, 6.908, 19.314], [9.539, -1.795, 20.306], [5.031, 6.289, 18.358], [7.013, 5.843, 23.68], [6.148, 7.749, 19.355], [4.35, 4.092, 24.782], [3.204, -1.156, 25.205], [1.472, -1.12, 21.51], [5.646, 5.842, 25.152], [0.804, 1.012, 19.085], [0.349, 4.095, 23.194], [5.598, 7.596, 23.196], [6.663, 6.035, 21.483], [0.394, 2.343, 25.149], [8.123, 0.593, 23.391], [8.126, 4.094, 23.389], [4.228, 3.042, 18.054], [6.99, -1.588, 21.488], [8.104, 3.923, 20.309], [5.903, 4.506, 18.75], [2.583, 5.147, 20.061], [9.746, 1.995, 16.952], [0.362, 7.679, 16.523], [8.454, 2.344, 25.202], [9.838, 4.085, 21.182], [5.595, 0.595, 23.196], [3.206, 5.844, 25.204], [5.226, 2.77, 16.497], [1.655, 5.892, 21.656], [0.344, 0.592, 23.192], [9.599, 0.592, 24.779], [3.203, 2.344, 25.207], [0.791, 4.019, 19.771], [5.645, 2.342, 25.152], [9.602, 7.592, 24.783], [0.213, 4.693, 17.165], [9.598, 4.092, 24.78], [0.397, -1.156, 25.152], [6.166, 4.175, 20.784], [1.762, 2.344, 23.679], [2.876, 7.594, 23.392], [5.178, 8.09, 21.168], [5.598, 4.093, 23.195], [3.934, 6.756, 20.131], [4.053, 3.845, 20.532], [2.31, 1.919, 21.486], [8.456, -1.155, 25.207], [4.35, 7.594, 24.781], [7.012, -1.156, 23.681], [2.46, 2.494, 17.19], [0.53, 7.621, 21.076], [0.628, 2.78, 17.934], [8.526, 6.773, 18.448], [2.873, 0.594, 23.394], [2.876, 4.093, 23.392], [4.356, 1.322, 21.23], [5.646, -1.155, 25.154], [1.762, -1.157, 23.677], [10.417, 6.487, 17.896], [3.343, 5.025, 18.136], [8.124, 7.594, 23.399], [1.764, 5.844, 23.678], [4.305, -0.669, 21.032], [8.455, 5.841, 25.206], [0.396, 5.845, 25.151], [7.012, 2.344, 23.678], [4.54, 1.459, 19.286], [8.035, 7.381, 20.326], [0.754, 0.797, 20.995], [9.484, 6.185, 21.173], [4.243, 7.242, 12.485], [0.43, -0.157, 15.502], [2.869, -1.032, 18.28], [3.807, 1.997, 14.396], [4.975, 7.039, 16.636], [3.449, 2.22, 11.072], [7.38, 8.686, 16.459], [2.323, 5.606, 15.362], [7.852, 0.849, 19.436], [9.832, 2.113, 21.349], [7.813, 4.036, 16.378]]}, "run_times": ["melt and quench of 2 cells with the learned potential PET-MAD, 64 runs (156 atoms): 2,062 to 5,764 s each on 4 vCPUs (AMD EPYC, Intel Xeon).", "r²SCAN relaxation, 125 runs (156 atoms): 145 to 1,074 s each on 16 vCPUs (AMD EPYC, Intel Xeon).", "HSE06 single point, 4 runs (156 atoms): 440 to 993 s each on 16 vCPUs (AMD EPYC, Intel Xeon)."]}